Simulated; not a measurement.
{"material": "amorphous Y₂O₃", "defect": "Gd in place of Y", "method": "These results are calculated by density functional theory, in the hybrid HSE06 unless a key names another functional. The film is modelled by 6 periodic cells, with no surface, which were chosen from 12 for a low energy and a wide gap. First the learned potential PET-MAD-S 1.6 quenched them from the melt at about 600 K/ps, with springs to keep hot anions from pairing. r²SCAN then aged each by keeping whichever of over 100 local disturbances lowered it, and r²SCAN+rVV10 relaxed it to zero stress. Plain r²SCAN then relaxed its atoms once more. Each site is a random Y atom of a cell. The film only relaxes about the defect, and isn't melted or annealed with it, so an impurity that was there during growth may be bonded otherwise. Our plane-wave PAW DFT code relaxed each charge at fixed volume and spin, first in r²SCAN (500 eV) from distorted starts and from the neighbouring charges' structures, and then in HSE06 (450 eV) from the best of those, at the k-point (¼, ¼, ¼), with Γ too for the band edges. Spin–orbit coupling and zero-point motion are left out. Charged cells have Kumagai and Oba's correction, and vertical levels that of Gake et al., both in our own code, with the film's dielectric constants from perturbation theory in r²SCAN, at Γ in one to three of its cells.", "known_error": "In our tests, mostly on vacancies, H and main-group guests in oxides and nitrides, a site's thermodynamic level in HSE06 moved by 0.05 eV in VASP at the same structures (root mean square), by 0.2 in a cell four times as large, and by 0.2 with 60% more starts, which moved a mean of six sites by 0.1. Most hardly moved, and a few by 1 eV or more. Those starts moved HSE06's vertical levels by 0.4 eV, and formation energies in both HSE06 and r²SCAN by 0.2, apart from two sites in Si₃N₄. Where we compared them, HSE06's gaps of such cells lay from about 1.5 eV under measured ones (SiO₂ and AlN) to about 1 over (Nb₂O₅), so whether a level near an edge is in a real film's gap isn't settled.", "check_against_measurements": "In HSE06, eleven vertical levels in amorphous oxides were 0.9 eV from measured absorption, photoemission and detrapping energies (root mean square), which misses our bar of 0.6, though an absorption also has the attraction that these leave out. The error in a change was 1.2 eV, against 2.1 for predicting none. HSE06's thermodynamic levels in two silicate glasses failed against redox potentials in melts: under 80% of pairs were in order, and changes were worse than predicting none. A melt compensates each charge and these cells don't, and the errors follow the defect's charge, by about 1 eV for each unit.", "warnings": ["Where a relaxed state has an unpaired hole on the film's anions, its spin was only tried parallel to the 4f shell's."], "definitions": "A level is the Fermi level at which two relaxed charges are equal in energy, whatever barrier lies between them. A vertical level keeps the atoms of its first charge, and has no attraction between electron and hole. Each method's edges are its own highest filled and lowest empty levels of the same cell with nothing added. They can be tail states, and they and the film's own traps can lie on the miscoordinated atoms that a fast quench leaves. U is the level at which a charge gains an electron less that at which it loses one. It is given only at sites where every carrier is on or beside the defect, and the spin on the Gd changes in both steps with no bond between anions made or broken, so its mean needn't be the difference of the mean levels. A carrier counts as spread if under about half of it lies in a sphere of 15 atoms' volume. So small a cell can't hold a shallow, hydrogen-like state. A state with no unpaired electron is spin-restricted. Each method has its own state of each charge, which is the lowest that it found, except that one with a spread carrier has to be 0.7 eV lower to count, and one with a carrier trapped elsewhere 0.5 eV. Charges that weren't tried can be lower, as the film itself can trap further carriers. A bond is any contact within 0.45 Å of the covalent radii's sum that no third atom bridges at over 80°. Formation energies have the Fermi level at the method's own valence edge, and exchange atoms with hcp Gd and hcp Y. They leave out what the glass itself gained, where undoing the defect shows a gain. If the Gd held all the change, its formal valence would be the charge plus 3. An atom's spin or share is that in its Voronoi cell.", "charges_tried": ["+1", "0", "−1"], "site": "6 of 6", "place_angstrom": [9.24, 9.2, 9.6], "bonds_of_the_Y_that_was_there_in_r2scan": "O at 2.16, O at 2.27, O at 2.30, O at 2.35, O at 2.38, O at 2.50 Å", "the_host_cells_atoms_by_number_of_bonds_in_r2scan": {"O": {"3": 6, "4": 49, "5": 8}, "Y": {"5": 8, "6": 24, "7": 10}}, "structure_before_relaxing_made_from_the_r2scan_host": {"lattice_angstrom": [[11.605, -0.215, 0.183], [-0.215, 11.305, 0.391], [0.176, 0.379, 11.772]], "positions_angstrom": {"O1": [-0.41, 0.93, 12.12], "O2": [6.47, 3.55, 2.12], "O3": [4.42, 1.13, 8.62], "O4": [11.68, 0.71, 3.46], "O5": [8.88, 2.9, -0.3], "O6": [1.23, 11.81, 10.19], "O7": [3.0, 3.74, 3.3], "O8": [2.15, 9.4, 5.01], "O9": [9.16, 2.16, 5.66], "O10": [8.47, 10.74, 4.76], "O11": [7.64, 7.24, 1.96], "O12": [4.98, 7.55, 0.39], "O13": [8.04, 4.28, 8.83], "O14": [4.86, 3.92, 7.53], "O15": [8.66, 6.51, 5.47], "O16": [3.49, 5.86, 12.77], "O17": [0.85, 2.41, 6.83], "O18": [4.83, 4.09, 11.11], "O19": [11.3, 9.47, 8.98], "O20": [5.01, 6.1, 3.46], "O21": [5.11, 1.3, 1.24], "O22": [7.23, 9.46, 10.69], "O23": [4.6, -0.33, 10.94], "O24": [2.34, 4.78, 6.67], "O25": [6.36, 1.34, 4.34], "O26": [8.98, 1.95, 2.37], "O27": [11.36, -3.45, 5.2], "O28": [9.47, 0.13, 8.79], "O29": [1.27, 5.85, 9.19], "O30": [10.18, 9.02, 3.08], "O31": [7.47, 10.83, 1.96], "O32": [4.38, 6.94, 6.11], "O33": [2.37, 1.24, 0.44], "O34": [9.74, 6.92, 9.36], "O35": [5.02, 9.41, 8.68], "O36": [10.98, -0.19, 6.25], "O37": [11.0, 2.53, 9.35], "O38": [3.23, 0.76, 3.18], "O39": [2.44, 7.26, 3.02], "O40": [6.64, 6.77, 8.23], "O41": [6.85, 1.7, 10.5], "O42": [1.17, 6.44, 0.11], "O43": [11.4, 6.46, 3.01], "O44": [8.24, 9.14, 7.31], "O45": [4.02, 2.17, 5.59], "O46": [4.13, 6.34, 9.62], "O47": [10.5, 8.8, 11.59], "O48": [11.62, 3.65, 3.72], "O49": [10.12, 5.8, 12.34], "O50": [1.66, 9.56, 1.69], "O51": [8.98, 4.79, 3.36], "O52": [2.45, 3.23, 9.67], "O53": [2.2, -0.04, 7.03], "O54": [4.93, 9.97, 5.59], "O55": [4.92, 9.47, 2.63], "O56": [7.24, 1.13, 7.72], "O57": [1.97, 8.42, 8.15], "O58": [10.48, 4.89, 6.88], "O59": [6.31, 4.12, 5.04], "O60": [6.84, 8.33, 4.67], "O61": [0.95, 3.95, 12.55], "O62": [1.82, 8.77, -0.97], "O63": [6.85, 6.02, 11.0], "Y64": [6.01, 2.39, 6.48], "Y65": [12.11, 10.28, 11.99], "Y66": [0.63, 9.45, 6.77], "Y67": [9.89, -0.1, 2.38], "Y68": [11.25, 1.9, 5.21], "Y69": [2.97, 6.59, 7.81], "Y70": [7.95, 2.93, 3.99], "Y71": [4.27, 2.02, 10.8], "Y72": [4.12, 8.07, 4.18], "Y73": [10.21, 3.65, 1.7], "Y74": [6.04, 11.23, 9.72], "Y75": [6.54, 8.94, 1.12], "Y76": [1.57, 5.32, 2.31], "Y77": [12.02, 4.1, 8.07], "Y78": [7.13, 6.16, 3.88], "Y79": [2.92, 10.37, 9.27], "Y80": [4.12, 4.8, 5.22], "Y81": [8.73, 6.05, 7.61], "Y82": [3.48, 10.9, 1.71], "Y83": [4.79, 2.4, 3.14], "Y84": [0.05, 0.7, 8.11], "Y85": [0.46, 7.74, 9.99], "Y86": [3.21, 11.25, 5.59], "Y87": [0.73, 8.62, 3.51], "Y88": [3.0, 2.51, 7.56], "Y89": [2.8, 7.74, 0.74], "Y90": [7.24, 1.73, 0.84], "Y91": [6.44, 10.56, 4.01], "Y92": [8.85, 5.36, 10.76], "Y93": [1.61, 2.08, 2.36], "Y94": [0.57, 1.98, -0.86], "Y95": [9.12, 8.68, 5.16], "Y96": [5.59, 5.66, 12.82], "Y97": [9.82, 7.26, 1.63], "Y98": [5.84, 4.81, 9.26], "Y99": [2.65, 5.15, 10.88], "Y100": [10.55, 5.49, 4.78], "Y101": [6.04, 8.44, 6.84], "Y102": [8.75, 2.23, 9.43], "Y103": [8.59, 11.41, 6.92], "Y104": [5.78, 7.83, 10.08], "Gd105": [9.24, 9.2, 9.6]}}, "gap_in_hse06_ev": 5.1, "gap_in_r2scan_ev": 4.08, "levels": [{"charges": "+1/0", "above_valence_edge_in_hse06_ev": 0.98, "below_conduction_edge_in_hse06_ev": 4.12, "above_valence_edge_in_r2scan_ev": -0.22, "notes_on_hse06": ["Here a carrier lies mainly on the film's atoms beyond the defect's first neighbours at charge +1, in a trap that the film has anyway or that the defect made."]}, {"charges": "0/−1", "above_valence_edge_in_hse06_ev": 4.62, "below_conduction_edge_in_hse06_ev": 0.48, "above_valence_edge_in_r2scan_ev": 3.77, "notes_on_hse06": ["Here a carrier lies mainly on the film's atoms beyond the defect's first neighbours at charge −1, in a trap that the film has anyway or that the defect made."]}], "states_in_hse06": [{"charge": "+1", "unpaired_electrons": 8, "carriers": "some trapped elsewhere in the film", "lowest_of_the_charges_tried_at_fermi_levels": "below 0.98 eV", "formation_energy_in_r2scan_ev": 0.53, "correction_included_in_hse06_ev": 0.16, "bonds_of_the_added_Gd": "O at 2.19, O at 2.29, O at 2.33, O at 2.40, O at 2.47, O at 2.48 Å", "atoms_with_most_spin": [{"atom": "Gd105", "spin": 6.98}, {"atom": "O42", "spin": 0.68, "from_the_added_atom_angstrom": 5.5, "bonds": "Y at 2.25, Y at 2.35, Y at 2.37, Y at 2.73 Å"}, {"atom": "O16", "spin": 0.3, "from_the_added_atom_angstrom": 7.4, "bonds": "Y at 2.19, Y at 2.19, Y at 2.21, Y at 2.31 Å"}], "other_minima": [{"uncorrected_energy_over_this_in_hse06_ev": 0.56, "unpaired_electrons": 8, "carriers": "on or beside the defect"}, {"uncorrected_energy_over_this_in_hse06_ev": 0.85, "unpaired_electrons": 8, "carriers": "on or beside the defect"}], "unpaired_electrons_tried_in_either_method": [8], "starts": {"HSE06": 4, "r²SCAN": 8}, "largest_force_ev_per_angstrom": 0.021, "relaxed_positions_of_atoms_that_moved_over_0.15_angstrom": {"O16": [3.38, 5.93, 12.7], "O42": [1.31, 6.3, 0.3], "Y85": [0.41, 7.8, 9.83]}}, {"charge": "0", "unpaired_electrons": 7, "carriers": "on or beside the defect", "lowest_of_the_charges_tried_at_fermi_levels": "above 0.98 eV and below 4.62 eV", "formation_energy_in_r2scan_ev": 0.31, "bonds_of_the_added_Gd": "O at 2.18, O at 2.31, O at 2.34, O at 2.39, O at 2.43, O at 2.52 Å", "atoms_with_most_spin": [{"atom": "Gd105", "spin": 6.98}], "unpaired_electrons_tried_in_either_method": [7], "starts": {"HSE06": 2, "r²SCAN": 11}, "largest_force_ev_per_angstrom": 0.021}, {"charge": "−1", "unpaired_electrons": 8, "carriers": "some trapped elsewhere in the film", "lowest_of_the_charges_tried_at_fermi_levels": "above 4.62 eV", "formation_energy_in_r2scan_ev": 4.08, "correction_included_in_hse06_ev": 0.02, "bonds_of_the_added_Gd": "O at 2.19, O at 2.29, O at 2.35, O at 2.37, O at 2.43, O at 2.44 Å", "atoms_with_most_spin": [{"atom": "Gd105", "spin": 6.99}, {"atom": "Y103", "spin": 0.23, "from_the_added_atom_angstrom": 3.5, "bonds": "O at 2.27, O at 2.27, O at 2.27, O at 2.29, O at 2.33, O at 2.50 Å"}, {"atom": "Y101", "spin": 0.19, "from_the_added_atom_angstrom": 4.2, "bonds": "O at 2.28, O at 2.29, O at 2.30, O at 2.31, O at 2.44, O at 2.51 Å"}], "other_minima": [{"uncorrected_energy_over_this_in_hse06_ev": 0.43, "unpaired_electrons": 8}], "unpaired_electrons_tried_in_either_method": [8], "starts": {"HSE06": 2, "r²SCAN": 10}, "largest_force_ev_per_angstrom": 0.019, "relaxed_positions_of_atoms_that_moved_over_0.15_angstrom": {"O44": [8.45, 8.95, 7.32], "O54": [4.81, 9.87, 5.48], "O56": [7.35, 1.39, 7.81], "Y101": [6.08, 8.58, 6.86]}}]}